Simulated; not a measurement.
{"formula": "TiTaN2", "space_group": "P4/mmm", "property": "dilute substitutional solute", "of": {"solute": "Al"}, "method": {"name": "r²SCAN supercell, relaxed in a fixed cell and corrected for its strain", "program": "dft", "known_error": "In pure non-magnetic metals, plain r²SCAN missed 22 measured heats of solution by 0.13 eV on average and up to 0.5, 32 changes of volume by 0.6 Å³ and up to 3.8, with transition metals' the worst, and 18 bindings with a vacancy by 0.07 eV and up to 0.2, and all three heats at saturation were 0.3 to 0.7 eV too high; no compound was checked."}, "notes": ["One atom of Al took the place of one of Ta or Ti or N in a supercell of 72 atoms that repeats every 9.6 Å, and the atoms were relaxed in the fixed cell. Each of four unlike sites was calculated.", "No site between the atoms was calculated. Each relaxation kept its starting symmetry, so a lower form with less would have been missed. Zero-point motion and the entropy of vibrations are left out.", "An element's sites are numbered in the order in which the structure lists them.", "The values leave out spin–orbit coupling."], "structure": {"cell": {"a": 3.061, "c": 4.31}, "sites": [["Ti", "1a", 0, 0, 0], ["Ta", "1d", 0.5, 0.5, 0.5], ["N", "1b", 0, 0, 0.5], ["N", "1c", 0.5, 0.5, 0]], "relaxed_in": "r²SCAN", "starting_structure": "an ordered model of a disordered alloy, made by putting other elements into a structure from the Materials Project or the Crystallography Open Database and relaxing it with the learned potential PET-OMat"}, "values": {"replaces": "Ta", "heat_of_solution_from_its_element_eV": -1.98, "chemical_potential_of_the_replaced_atom_for_that_heat_from_its_element_eV": -1.56, "heat_of_solution_at_saturation_eV": 0.13, "change_of_volume_Å3_per_solute_atom": -4.6}, "ground_state": {"method": "r²SCAN", "program": "dft", "energy_above_hull_meV_per_atom": 154, "magnetic_order": "none"}, "notes_on_the_results": {"notes": ["Its heat of solution on Ta is −1.98 eV, counted from fcc Al (space group Fm-3m), so dissolving it gives off heat. That is for the growth of the host that favours the solute most, with a chemical potential, counted from the element at 0 K, of −1.56 eV for Ta, in equilibrium with solid TiN from the Materials Project and solid TiTa₉N₁₂ from our own calculations. It would be −1.18 eV on Ti, 5.97 eV on N2 and 6.51 eV on N1, in the growth that favours each. So those differences aren't site preferences. In a growth in which the host is poorest in Ta, the Al prefers the site of Ta to that of Ti by 0.80 eV. In a growth in which the host is poorest in Ti, the Al prefers the site of Ta to that of Ti by 0.80 eV. In a growth in which the host is poorest in N, the Al prefers the site of Ta to that of Ti by 0.80 eV. At saturation the heat on Ta is 0.13 eV, with chemical potentials, counted from the elements at 0 K, of −0.93 eV for Al and −0.39 eV for Ta, in equilibrium with solid TiN from the Materials Project and solid AlN from the Materials Project. The higher that is, the less dissolves. The host lies 154 meV per atom above its competing phases, which set the chemical potentials. Its own atoms' are on average that much higher, and one element's may be several times that, which would shift the heats.", "Relaxing moves the nearest atoms: 6 N by 0.07 to 0.20 Å inwards. By the cell's stress and the host's bulk modulus, each atom of Al would shrink the crystal by 4.6 Å³, or 45% of a mean atom's volume. For the fixed cell's strain, 0.02 eV has been taken off its energy there. No moment was put on the solute."]}, "run_times": {"this_property": ["Choice of a supercell: 3 s on 16 vCPUs (AMD EPYC).", "r²SCAN single point, 15 runs: from 15 s (4 atoms, 3,888 k-points) to 3.6 min (72 atoms, 6×6×6 k-mesh) on 16 vCPUs (AMD EPYC), summing to 31 min.", "r²SCAN relaxation in a fixed cell, 8 runs (72 atoms, 3×3×3 k-mesh): from 53 s (6 steps) to 2.5 min (17 steps) on 16 vCPUs (AMD EPYC), summing to 11 min.", "Together these used 11 vCPU-hours.", "Its runs, timed or not, include those on the perfect crystal, but not any shared ones behind its elements' energies and its competing phases."]}}